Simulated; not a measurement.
{"fragment": "I2", "formula": "I2", "face": "ScSi(010)", "about": "Part of a network of reactions for the thermal atomic layer deposition of ScSi on itself. The slab was cut from the crystal at rev-vdW-DF2's lattice (a = 3.975, b = 9.870, c = 3.658 Å), and is 7.6 Å thick, with its lowest 50% of atoms held and Sc and Si outermost. In rev-vdW-DF2 it had the lowest surface energy of 26 endings of 9 low-index faces that aren't polar, each in its smallest cell, at chemical potentials midway between those of the film's equilibria with its two neighbouring solids. In rev-vdW-DF2's tests of this slab with Cl, CO and an adatom, a finer k-mesh than the energies' moved an energy of adsorption by up to 0.01 eV (0.6%), a wider cell (where the site was the same) by 0.007 eV (0.3%), and more held layers by 0.02 eV (1.1%), where the percentages are of those energies' mean size. Its low work function can bring the program's warning of density in the vacuum, but 7.5 Å more vacuum moved the energies of HN(CH₃)₂, CH₃ and Br by at most 0.001 eV (0.1% of their binding).", "method": "Plane-wave PAW DFT. rev-vdW-DF2 made the structures and vibrations, from starts that learned potentials proposed, and r²SCAN+rVV10, optB88-vdW and RPBE are single points on those structures. optB88-vdW is close kin to rev-vdW-DF2, so their agreement shows little, and RPBE has no dispersion, so it binds large fragments too weakly. A star marks what is adsorbed. Each fragment is alone in its cell on a clean face, where a film that grows is crowded and rough. Energies are electronic, with no zero-point energy unless they say so. The slab is Sc32Si32, with its lowest 32 atoms held, in a cell of 1.16 nm² by 22.5 Å, with a dipole correction. Its k-mesh is 2×2 shifted for structures and 3×3 for energies, which are extrapolated from a Gaussian smearing of 0.2 eV. Each energy had a search for lower electronic states. rev-vdW-DF2's also tested for a magnet, and the other methods have spin only where it found one. Free molecules and solids were relaxed in rev-vdW-DF2 too, in cells and meshes of their own, and each method has one cutoff for them and the slab. Atoms count as bonded within 1.22 times the sum of their covalent radii plus 0.1 Å, and hollows of different stacking aren't told apart. Wavenumbers are with the slab held still, so by the reduced mass the stretch of a bond to one of its atoms is too low, by up to about half where that atom is much the lighter.", "search": "The learned potential PET-MAD relaxed 40 starts, which were made by docking it at random sites. Another learned potential relaxed 48 more starts. DFT relaxed 2 of the proposed structures.", "known_errors": ["Against 9 binding energies of H, O and small molecules on Ru, Rh and Ir, derived from measurements, the mean absolute error was 0.33 eV (29% of the mean size) in rev-vdW-DF2, 0.49 (43%) in r²SCAN+rVV10, 0.33 (29%) in optB88-vdW and 0.29 (25%) in RPBE. In rev-vdW-DF2, all of them were too strong. RPBE's error is mostly that of NH₃ and two alkanes, which it binds too weakly or not at all. In rev-vdW-DF2, 7 differences between them of over 0.2 eV (0.61 on average) were 25% off, and 100% had the right sign. So rev-vdW-DF2 missed our pass mark (0.2 eV and 25%, with differences under 50% off and 85% right in sign). Trends between faces are barely tested. No measured case had a halogen, a precursor or a large ligand, or was on Mo or a compound.", "A random 75 early fragments were searched again, about three times as hard and from another seed. In rev-vdW-DF2 that found a state over 0.1 eV lower (3% of a mean formation energy) in 6 of them, by at most 0.8 eV. The larger ones among them had had about 50 to 65 starts on PET-MAD, where later ones have 112."], "first_starts_that_became_something_else_on_PET-MAD": {"2 I*": 40}, "outcome": "No minimum was found in which it stays whole. In rev-vdW-DF2 the lowest of its starts relaxed to 2 I*.", "run_times": ["a search for a fragment's poses with the learned potential PET-MAD (66 atoms): 77 s on 16 vCPUs (AMD EPYC).", "relaxations with a learned potential, and not DFT (66 atoms): 7 s on one shared H100.", "rev-vdW-DF2 relaxation of a slab, 3 runs (64 to 66 atoms): 66 to 150 s each on 16 vCPUs (Intel Xeon).", "rev-vdW-DF2 single point on a slab, with a search for lower electronic states, 2 runs (64 atoms): 38 to 219 s each on 16 vCPUs (AMD EPYC, Intel Xeon).", "r²SCAN+rVV10 single point on a slab, with a search for lower electronic states (64 atoms): 267 s on 16 vCPUs (Intel Xeon).", "optB88-vdW single point on a slab, with a search for lower electronic states (64 atoms): 47 s on 16 vCPUs (AMD EPYC).", "RPBE single point on a slab, with a search for lower electronic states (64 atoms): 60 s on 16 vCPUs (Intel Xeon)."]}